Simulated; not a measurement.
{"what": "the Si 2p and O 1s XPS lines at a defect", "defect": "one of the stack's own Si–Si bonds", "passivant": "H", "place": "1.2 Å into the Si from interface 1, Si(001) under nitrided SiO₂", "stack": "nitrided SiO₂ on Si(001)", "series": ["XPS lines: the passivants of one bond (at Si128–Si129, one of the stack's own Si–Si bonds) in a stack of nitrided SiO₂ on Si(001), by the passivant"], "model": "The clean cell has 262 atoms and is 12.2 × 12.2 Å in the plane. It repeats 18 Å of Si and 12 Å of amorphous SiO₂, with no vacuum. In the plane the Si has r²SCAN's lattice constant (a = 5.444 Å). The film is one small, fully bonded network of about 2.3 g/cm³, which stands in for the glass. It has six N atoms near interface 1 and three near interface 2, but its band edges and permittivity are taken as the pure oxide's. The channel's atoms with one, two and three bonds to O or N number 4, 4 and 2 at interface 1, and 4, 6 and 1 at interface 2. The cell is one of 48 networks that were annealed by switching bonds under a model of springs, with five H atoms on chosen sorts of site. The learned potential PET-MAD relaxed the lowest, and r²SCAN chose among eight for a low energy, a clean gap, a small field in the channel and a usual density. The cell was aged until 47 anneals and pushes with PET-MAD proposed nothing that r²SCAN put 0.01 eV lower. r²SCAN then relaxed its atoms and its period. A real interface has many local structures, and this is only one.", "method": "XPS binding energies by ΔSCF in VASP 6.6.1, with plane waves to 420 eV and PAW potentials, in the screened hybrid HSE06, the meta-GGA r²SCAN and the GGA PBEsol, each self-consistent. A binding energy is the total energy with one core electron taken from one atom, less the ground state's, with the atoms held. The valence electrons relax about the hole. The hole is spherical and has no spin, and the other core electrons are frozen, so there are no multiplets, spin–orbit splittings, satellites or widths. The structures were relaxed beforehand in our DFT code's HSE06. The runs have the one k-point (¼, ¼, ¼). The electron leaves the cell, and the hole's periodic images are removed by this study's own solution of Komsa and Pasquarello's model, with the layers' calculated optical permittivities. That leaves a lone hole at its nearest interface, with the thick layer on each side going on for ever, and with any layer of under 8.5 Å between them as it is. No layer has free carriers. The defect has the lowest form that a search found near its site, from starts that were built by rule or proposed by learned potentials. It's named as it was built, and its bonds show what it became. Only a few of the added and near atoms have a hole. Most near ones were picked for a bond to an added atom or for the largest change of their potential in our DFT code, so they aren't typical. Each charge has the spin that a search for lower electronic states found in our DFT code, and keeps it with the hole. Of the charges that stayed at the defect, those given are up to three that HSE06 has lowest as the Fermi level crosses the gap of Si, with the one at its top, and the neutral one of a bare O vacancy. None under −4 was tried, and those over +4 only for some impurities and added protons. The defect's own images are removed by that model too, with static permittivities, and its cell is lined up with the clean stack at the far atoms. The PAW files are H, N, O and Si_GW. VASP's warning from BRMIX comes once, as a charged cell's run starts from neutral atoms' densities, and is harmless there. Where mixing didn't settle, a run went on by direct minimisation, and any error from FEXCP is that first try's.", "known_errors": "Against measurements, this study's HSE06 values (r²SCAN's at metals) were off on average by 0.32 eV (28.4%) in 55 shifts of atoms at interfaces or defects (with the right sign in 50 of the 51 of 0.3 eV or more), 0.33 eV (12.1%) in 16 shifts between layers (with the right sign in 16 of the 16 of 0.3 eV or more) and 0.42 eV (42% of a typical shift of 1 eV) in 38 lines counted from another element's or from a metal's Fermi level. Our marks are 25% with nine right signs in ten for each of the first two groups, and 0.5 eV for the third. By those, the first misses. Without GeO₂'s values, whose miss led us to change Ge's PAW file, the first group was 0.29 eV (26.6%) off, and the first misses. 49 more measured values have no calculated one. A measured peak's assignment to a bonding is itself often inferred, and some were measured on another shell, as Ga's and Ge's 3d. Of the shifts in the first two groups, Si's 36 were 0.20 eV (10.8%) off; O's 12 were 0.50 eV (32.1%) off. As a test of the frozen core, HSE06's shifts between gas molecules were set against all-electron ΔSCF in PySCF: Si 2p was, on average over 5 shifts, 0.26 eV (12%) too large; O 1s was, on average over 15 shifts, 0.02 eV (1%) off. In r²SCAN, a cell of twice the area moved six shifts in three clean stacks by up to 0.04 eV (4% of a shift of 1 eV), and a 4 × 4 mesh of k-points by up to 0.01. A shift between two layers includes this model's interface dipole. Its error can only be judged from the band offsets, which have the functional's own error too. Over this study's defects the size checks average 0.02, 0.03 and 0.07 eV at charges 0, ±1 and ±2 (about 9, 3 and 6% of the initial-state changes), though far-reaching forms have none. At ±3 and ±4, where few have one, the correction for the defect's images averages 0.4 eV (25%). No higher charge has one, so those are the least sure. ", "notes": ["With the defect in charge −1, Si129 lies 1.7 Å from its own site in the clean stack.", "No value is given where the hole pulls an empty level under the filled ones, and draws electrons into it, which sudden photoemission need not do. That is so in r²SCAN and PBEsol for Si129 in charge +1, and in HSE06, r²SCAN and PBEsol for Si128 in charge +1."], "conventions": "A shift is positive where the binding energy is higher, and counts from a layer's mean line in the clean stack: Si 2p from that of the Si and O 1s from that of the amorphous SiO₂. A mean line is that of the layer's regular inner atoms, with their mean initial state and the mean screening of up to three of them. A shift's initial-state part is that of the core's Kohn–Sham level in the ground state, and its final-state part is the rest, which comes from how the hole is screened. Each binding energy is calculated as a difference from the same line in a gas, and put on an absolute scale by the measured Si 2p at 107.3 eV in SiH₄ (as given in Ozaki, arXiv:1607.05544, 2016) and O 1s at 539.9 eV in H₂O (as given in Huang, J. Chem. Theory Comput., 20, 7990, 2024). A shift uses no measured value. The valence edge of Si is its bulk's, at the layer's middle in the clean stack, in each functional's own bands, and a crystal's includes spin–orbit coupling. Its distance from this cell's last filled level is our DFT code's, with r²SCAN's for PBEsol. A measurement from the Fermi level is higher by that level's height over the edge. An IAO charge is an atom's charge in our DFT code's intrinsic atomic orbitals, in HSE06, without the hole. Atoms keep their numbers in the clean stack. A depth counts from the plane that divides two layers, which an interface's own atoms can lie on either side of. Both interfaces are Si(001) under nitrided SiO₂. Added atoms follow the last. A change is an atom's binding energy with the defect, less its own in the clean stack. Places in Å count from the defect's centre, with z across the layers.", "mean_lines_of_the_clean_stack": [{"line": "Si 2p", "layer": "Si", "inner_atoms": 90, "of_which_a_hole_counts_in_the_mean": 1, "shift_eV": "the zero", "Si 2p binding energy from the valence edge of Si, eV": {"HSE06": 99.14, "r²SCAN": 99.28, "PBEsol": 99.6}, "standard_deviation_of_their_initial_state_shifts_in_PBEsol_eV": 0.07, "slope_of_the_layer's_initial_state_shifts_along_z_in_PBEsol_eV_per_nm": 0.01, "part of the line that is screening by the other layers, in the continuum model, eV": 0.02}, {"line": "Si 2p", "layer": "amorphous SiO₂", "inner_atoms": 15, "of_which_a_hole_counts_in_the_mean": 3, "shift_eV": {"HSE06": 4.03, "r²SCAN": 4.15, "PBEsol": 3.76}, "Si 2p binding energy from the valence edge of Si, eV": {"HSE06": 103.17, "r²SCAN": 103.43, "PBEsol": 103.36}, "standard_deviation_of_their_initial_state_shifts_in_PBEsol_eV": 0.15, "slope_of_the_layer's_initial_state_shifts_along_z_in_PBEsol_eV_per_nm": -0.05, "part of the line that is screening by the other layers, in the continuum model, eV": -0.24}, {"line": "O 1s", "layer": "amorphous SiO₂", "inner_atoms": 36, "of_which_a_hole_counts_in_the_mean": 3, "shift_eV": "the zero", "O 1s binding energy from the valence edge of Si, eV": {"HSE06": 532.2, "r²SCAN": 532.53, "PBEsol": 532.69}, "standard_deviation_of_their_initial_state_shifts_in_PBEsol_eV": 0.14, "slope_of_the_layer's_initial_state_shifts_along_z_in_PBEsol_eV_per_nm": -0.05, "part of the line that is screening by the other layers, in the continuum model, eV": -0.22}], "the_same_atoms_in_the_clean_stack": [{"atom": "Si129", "place": "1.3 Å into the Si from interface 1", "bonds_angstrom": {"O240": 1.677, "Si118": 2.355, "Si119": 2.355, "Si128": 2.515}, "iao_charge": 0.53, "Si 2p shift, eV": {"HSE06": 1.1, "r²SCAN": 1.1, "PBEsol": 0.98}, "parts_of_PBEsol's_shift_eV": {"initial_state": 0.73, "final_state": 0.25}}, {"atom": "Si128", "place": "1.2 Å into the Si from interface 1", "bonds_angstrom": {"N142": 1.764, "Si117": 2.351, "Si112": 2.376, "Si129": 2.515}, "iao_charge": 0.41, "Si 2p shift, eV": {"HSE06": 0.82, "r²SCAN": 0.82, "PBEsol": 0.72}, "parts_of_PBEsol's_shift_eV": {"initial_state": 0.52, "final_state": 0.2}}, {"atom": "O240", "place": "0.2 Å into the amorphous SiO₂ from interface 1", "bonds_angstrom": {"Si174": 1.623, "Si129": 1.677}, "bond_angles_degrees": [132], "iao_charge": -0.9, "O 1s shift, eV": {"HSE06": -0.76, "r²SCAN": -0.8, "PBEsol": -0.79}, "parts_of_PBEsol's_shift_eV": {"initial_state": 0.23, "final_state": -1.02}}], "with_the_defect": [{"charge": "+1", "net_spin_moment_mu_B": 0, "Fermi levels at which our DFT code's HSE06 has it lowest of the charges that stayed at the defect, in eV over the valence edge of Si where that layer comes nearest, in a gap of 1.13 eV": [0.0, 0.83], "place": "1.2 Å into the Si from interface 1", "new_bonds_angstrom": {"Si128–H263": 1.78, "Si129–H263": 1.63}, "broken_bonds_angstrom": {"Si128–Si129": 3.38}, "atoms_with_a_hole": [{"atom": "Si129", "which": "bonded to the added H", "place": "1.3 Å into the Si from interface 1", "bonds_angstrom": {"H263": 1.626, "O240": 1.642, "Si118": 2.331, "Si119": 2.334}, "iao_charge": 0.76, "Si 2p shift, eV": {"HSE06": 2.14}, "change_eV": {"HSE06": 1.04}}, {"atom": "Si128", "which": "bonded to the added H", "place": "1.3 Å into the Si from interface 1", "bonds_angstrom": {"N142": 1.714, "H263": 1.782, "Si117": 2.32, "Si112": 2.361}, "iao_charge": 0.67}, {"atom": "O240", "which": "2.7 Å from the defect's centre", "place": "0.2 Å into the amorphous SiO₂ from interface 1", "bonds_angstrom": {"Si174": 1.639, "Si129": 1.642}, "bond_angles_degrees": [134], "iao_charge": -0.89, "O 1s shift, eV": {"HSE06": 0.03, "r²SCAN": -0.04, "PBEsol": -0.12}, "parts_of_PBEsol's_shift_eV": {"initial_state": 0.9, "final_state": -1.02}, "change_eV": {"HSE06": 0.79, "r²SCAN": 0.75, "PBEsol": 0.67}, "parts_of_PBEsol's_change_eV": {"initial_state": 0.67, "final_state": 0.0}}], "near_atoms_angstrom": {"H263": [0.03, 0.06, 0.13], "Si129": [-0.5, 1.59, -0.07], "Si128": [0.48, -1.65, -0.06], "N142": [0.24, -2.11, 1.57], "O240": [-0.79, 2.19, 1.43], "O228": [-1.46, -0.05, 2.49], "Si117": [-1.3, -2.29, -1.41], "Si112": [2.5, -1.17, -1.19], "Si118": [-2.42, 1.2, -1.35], "Si119": [1.33, 2.45, -1.22], "Si157": [-1.26, -1.67, 2.39], "Si110": [1.87, 0.63, -2.62], "Si108": [-1.77, -0.51, -2.81], "Si174": [-1.36, 1.55, 2.83], "Si127": [-3.16, -2.14, 0.03], "N138": [-2.55, -2.54, 1.67], "H132": [1.09, -3.87, 0.14], "Si160": [1.48, -2.81, 2.59], "O195": [2.85, -2.91, 1.73], "Si107": [-0.6, -4.21, -2.62], "Si130": [1.64, -5.27, 0.19]}, "PBEsol's initial-state changes of the near atoms' lines, with no hole, eV": {"Si129 2p": 0.82, "Si128 2p": 0.96, "N142 1s": 0.58, "O240 1s": 0.67, "O228 1s": 0.54, "Si117 2p": 0.49, "Si112 2p": 0.48, "Si118 2p": 0.48, "Si119 2p": 0.45, "Si157 2p": 0.53, "Si110 2p": 0.46, "Si108 2p": 0.46, "Si174 2p": 0.52, "Si127 2p": 0.37, "N138 1s": 0.41, "Si160 2p": 0.33, "O195 1s": 0.37, "Si107 2p": 0.31, "Si130 2p": 0.4}}, {"charge": "−1", "net_spin_moment_mu_B": 0, "Fermi levels at which our DFT code's HSE06 has it lowest of the charges that stayed at the defect, in eV over the valence edge of Si where that layer comes nearest, in a gap of 1.13 eV": [0.83, 1.13], "place": "1.2 Å into the Si from interface 1", "new_bonds_angstrom": {"Si128–H263": 1.49}, "broken_bonds_angstrom": {"Si128–Si129": 4.47}, "atoms_with_a_hole": [{"atom": "Si129", "which": "2.5 Å from the defect's centre", "place": "1.3 Å into the Si from interface 1", "bonds_angstrom": {"O240": 1.677, "Si118": 2.4, "Si119": 2.4}, "bond_angles_degrees": [101, 109, 110], "iao_charge": 0.35, "Si 2p shift, eV": {"HSE06": -0.04, "r²SCAN": 0.0, "PBEsol": 0.04}, "parts_of_PBEsol's_shift_eV": {"initial_state": -0.11, "final_state": 0.15}, "change_eV": {"HSE06": -1.14, "r²SCAN": -1.1, "PBEsol": -0.94}, "parts_of_PBEsol's_change_eV": {"initial_state": -0.84, "final_state": -0.1}}, {"atom": "Si128", "which": "bonded to the added H", "place": "1.3 Å into the Si from interface 1", "bonds_angstrom": {"H263": 1.495, "N142": 1.753, "Si117": 2.327, "Si112": 2.351}, "iao_charge": 0.53, "Si 2p shift, eV": {"HSE06": 0.35, "r²SCAN": 0.4, "PBEsol": 0.3}, "parts_of_PBEsol's_shift_eV": {"initial_state": -0.15, "final_state": 0.45}, "change_eV": {"HSE06": -0.47, "r²SCAN": -0.42, "PBEsol": -0.42}, "parts_of_PBEsol's_change_eV": {"initial_state": -0.67, "final_state": 0.25}}, {"atom": "O240", "which": "2.5 Å from the defect's centre", "place": "0.3 Å into the amorphous SiO₂ from interface 1", "bonds_angstrom": {"Si174": 1.598, "Si129": 1.677}, "bond_angles_degrees": [153], "iao_charge": -0.9, "O 1s shift, eV": {"HSE06": -1.53, "r²SCAN": -1.51, "PBEsol": -1.42}, "parts_of_PBEsol's_shift_eV": {"initial_state": -0.37, "final_state": -1.05}, "change_eV": {"HSE06": -0.77, "r²SCAN": -0.71, "PBEsol": -0.62}, "parts_of_PBEsol's_change_eV": {"initial_state": -0.6, "final_state": -0.02}}], "near_atoms_angstrom": {"H263": [0.19, -0.46, 0.12], "Si128": [0.58, -1.9, -0.05], "O240": [-0.67, 1.84, 1.52], "Si129": [-0.77, 2.36, -0.07], "Si119": [1.32, 2.01, -1.19], "Si118": [-2.19, 0.87, -1.29], "O228": [-1.33, -0.53, 2.46], "N142": [0.38, -2.61, 1.54], "Si174": [-1.23, 1.06, 2.8], "Si110": [1.96, 0.2, -2.59], "Si117": [-1.09, -2.74, -1.44], "Si112": [2.6, -1.64, -1.22], "Si108": [-1.62, -0.9, -2.76], "Si157": [-1.11, -2.16, 2.34], "Si160": [1.6, -3.31, 2.52], "H132": [1.19, -4.41, 0.22], "Si109": [0.84, 3.81, -2.65], "Si106": [-2.93, 2.62, -2.65], "O195": [2.99, -3.41, 1.71], "Si126": [-1.64, 5.09, 0.02], "Si165": [-1.2, 5.0, 2.32]}, "PBEsol's initial-state changes of the near atoms' lines, with no hole, eV": {"Si128 2p": -0.67, "O240 1s": -0.6, "Si129 2p": -0.84, "Si119 2p": -0.47, "Si118 2p": -0.38, "O228 1s": -0.31, "N142 1s": -0.44, "Si174 2p": -0.38, "Si110 2p": -0.25, "Si117 2p": -0.37, "Si112 2p": -0.33, "Si108 2p": -0.22, "Si157 2p": -0.24, "Si160 2p": -0.38, "Si109 2p": -0.53, "Si106 2p": -0.49, "O195 1s": -0.25, "Si126 2p": -0.5, "Si165 2p": -0.42}}], "agreement_of_the_functionals_on_the_changes": {"margin": 0.1, "all methods": {"on_each_atom's_sign": {"agree": 4, "disagree": 0}, "on_each_pair's_order": {"agree": 6, "disagree": 0}}, "r²SCAN against HSE06": {"on_each_atom's_sign": {"agree": 4, "disagree": 0}, "on_each_pair's_order": {"agree": 6, "disagree": 0}, "mean_difference": 0.0275, "mean_absolute_difference_as_percent_of_the_mean_size": 6.0, "mean_absolute_difference_in_changes_between_atoms_as_percent_of_their_mean_size": 5.1}, "PBEsol against HSE06": {"on_each_atom's_sign": {"agree": 4, "disagree": 0}, "on_each_pair's_order": {"agree": 6, "disagree": 0}, "mean_difference": 0.07, "mean_absolute_difference_as_percent_of_the_mean_size": 16.4, "mean_absolute_difference_in_changes_between_atoms_as_percent_of_their_mean_size": 17.4}}, "median minutes for one hole on 32 CPUs, with each functional starting from the last one's orbitals": {"PBEsol": 4.2, "r²SCAN": 5.5, "HSE06": 23.0}, "run_times": ["single points of the ground state in VASP, in PBEsol, then r²SCAN, then HSE06, 3 runs (262 to 263 atoms): 1,706 to 3,738 s each on 32 vCPUs (AMD EPYC).", "single points with a core hole in VASP, in PBEsol, then r²SCAN, then HSE06, 16 runs (262 to 263 atoms): 1,313 to 2,952 s each on 32 vCPUs (AMD EPYC, Intel Xeon)."]}